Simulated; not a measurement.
{"material": "amorphous Ge₉Se₈₀S₁₁", "family": "selector and phase-change alloys", "design": {"base": "Se", "second": "S", "second_percent": 11, "third": "Ge", "third_percent": 9, "fourth": null, "fourth_percent": 0}, "nominal_atomic_percent": {"Ge": 9.0, "S": 11.0, "Se": 80.0}, "method": "One cell of this glass, which learned potentials quenched from the melt and DFT then relaxed. One cell's values scatter about the glass's. The melts were cooled under a load, which was chosen to bring six trial glasses near their measured densities. So fast a quench leaves more disorder than a real glass has, and the composition may really crystallise or unmix. VASP then calculated the cells in r²SCAN+rVV10 at one k-point, without spin. A cell counts as relaxed if no force is over 0.15 eV/Å. A learned potential proposes how the ions follow a strain or a field, and directions in which it slides are pinned. That can leave one cell's modulus a fifth too high. The moduli are Voigt's averages, an upper bound. Neighbours are counted within 0.4 Å of the sum of their covalent radii but not across four-membered rings, and their means are over the atoms. The mean bond length averages each kind of bond's median. The formation energy is from the elements' crystals and molecules, whose runs had their own cutoff and k-meshes, with no correction. The electrons' responses are plain r²SCAN's. The spectrum is of independent electrons on a finer mesh, with the empty bands raised by HSE06's shift. Tauc's line is fitted where α is 100,000 to 400,000 per cm. The index is at 1550 nm, from that spectrum alone. The index leaves out the defects' absorption, below the Tauc gap or under 0.25 eV in r²SCAN. A nearly gapless cell's index can be a fifth from the others'.", "check_against_measurements": {"summary": "Against measurements on chalcogenide films and glasses, this method's mean error, and its root-mean-square error in a change, were: density 3% low and 4% (32 cases, and 1 with no value); Young's modulus 14% low and 20% (32 cases); index 7% high and 11% (18 cases); dielectric constant κ 4% high and 24% (8 cases, and 2 with no value); Tauc gap 22% low and 29% (27 cases). Over amorphous materials of all sorts, they were 1% high and 2% for 50 bond lengths, and 1% high and 13% for 53 coordination numbers. Between like materials the Tauc gap did no better than predicting no change. There were too few cases to judge dielectric constant κ. No formation energy or thermal conductivity was compared.", "properties": {"density": {"bar": "met", "least_change_taken_as_resolved": "10%"}, "Young's modulus": {"bar": "missed, with an error in a change of 20%, against a bar of 13% and 44% for predicting no change", "least_change_taken_as_resolved": "22%"}, "refractive index": {"bar": "missed, with an error in a change of 11%, against a bar of 3.5% and 22% for predicting no change", "least_change_taken_as_resolved": "13%"}, "mean bond length": {"bar": "missed, with an error in a change of 2.7% among films, against a bar of 2% and 22% for predicting no change", "least_change_taken_as_resolved": "4%"}, "mean coordination number": {"bar": "missed, with an error in a change of 13% (15% among films), against a bar of 10% and 69% for predicting no change", "least_change_taken_as_resolved": "17%"}}, "failed": {"Tauc gap, between like materials": "an error in a change of 29%, against a bar of 9% and 24% for predicting no change"}}, "atoms_in_the_cell": {"Ge": 9, "S": 11, "Se": 80}, "density_g_per_cm3": 3.943, "youngs_modulus_gpa": 9.948, "mean_coordination": 2.18, "mean_bond_length_angstrom": 2.335, "formation_energy_ev_per_atom": 0.001, "static_dielectric_constant": 7.163, "refractive_index": 2.474, "tauc_gap_ev": 1.655, "bulk_modulus_gpa": 10.153, "shear_modulus_gpa": 3.721, "electronic_dielectric_constant": 6.114, "hse06_gap_between_levels_at_gamma_ev": 2.013, "failures": [], "structure_from_the_learned_potential": {"cubic_cell_side_angstrom": 14.422, "positions_angstrom": {"Ge": [[10.681, 10.578, 4.601], [1.435, 3.142, 6.918], [2.179, 13.127, 5.888], [12.89, 3.387, 5.147], [1.738, 8.578, 9.703], [10.26, 4.321, 3.205], [11.13, 12.817, 13.555], [8.027, 8.866, 7.489], [3.82, 13.844, 2.911]], "S": [[8.96, 9.239, 4.179], [0.712, 12.171, 4.49], [11.366, 2.456, 3.811], [8.822, 4.821, 9.977], [1.511, 6.805, 11.047], [3.496, 10.832, 1.077], [5.591, 0.343, 1.906], [3.487, 11.419, 6.525], [0.602, 8.205, 1.629], [12.468, 2.435, 7.096], [2.465, 1.393, 7.897]], "Se": [[1.382, 11.321, 0.754], [8.024, 0.734, 4.684], [4.502, 1.755, 12.75], [9.355, 3.619, 8.201], [9.618, 13.538, 9.3], [7.119, 6.676, 7.621], [11.885, 6.065, 9.716], [10.298, 12.82, 3.97], [0.224, 2.064, 13.387], [7.232, 11.244, 0.291], [1.872, 0.35, 1.925], [5.779, 2.946, 7.825], [11.202, 10.63, 6.932], [0.968, 4.24, 13.03], [5.199, 7.284, 11.095], [9.807, 11.217, 12.315], [0.255, 9.396, 6.511], [12.462, 9.605, 3.375], [1.662, 7.53, 6.399], [10.399, 8.48, 7.425], [2.415, 5.052, 1.852], [3.864, 4.631, 4.628], [8.314, 12.541, 7.532], [3.038, 4.405, 14.136], [12.825, 11.877, 0.498], [4.278, 12.585, 12.927], [5.36, 4.277, 9.761], [6.571, 2.849, 12.459], [5.048, 6.624, 4.535], [13.964, 8.982, 8.725], [3.18, 4.773, 6.931], [0.738, 2.855, 4.672], [13.802, 13.86, 4.053], [4.683, 7.818, 13.308], [7.377, 10.037, 5.475], [9.672, 13.757, 0.709], [7.797, 1.898, 8.434], [5.878, 6.3, 0.173], [9.658, 3.787, 11.657], [3.296, 3.714, 10.687], [12.027, 4.565, 11.361], [6.159, 11.197, 12.621], [2.397, 10.223, 11.245], [11.297, 2.939, 0.196], [1.659, 11.993, 9.855], [6.237, 13.616, 7.389], [8.17, 14.364, 13.43], [4.477, 12.32, 8.282], [13.911, 13.889, 11.391], [1.433, 13.548, 14.372], [4.431, 14.295, 11.331], [10.642, 11.625, 10.171], [13.252, 6.762, 13.312], [8.006, 3.911, 2.642], [7.726, 7.601, 0.89], [6.513, 9.459, 1.629], [7.413, 8.019, 10.777], [0.268, 8.527, 13.872], [1.765, 5.183, 9.568], [7.821, 2.143, 14.283], [0.98, 14.209, 7.67], [6.967, 2.714, 4.449], [3.298, 8.24, 7.937], [13.362, 2.096, 0.931], [2.628, 7.409, 1.905], [11.778, 0.112, 12.033], [13.924, 3.624, 8.292], [7.316, 9.98, 9.458], [11.071, 8.166, 10.806], [3.623, 0.411, 5.039], [10.496, 5.967, 4.889], [12.844, 5.74, 4.942], [7.208, 6.139, 5.338], [7.16, 13.654, 2.907], [11.929, 13.646, 5.467], [13.739, 11.864, 10.022], [11.594, 9.957, 1.239], [11.177, 5.078, 1.15], [4.036, 11.455, 3.138], [11.044, 7.519, 13.02]]}}, "structure_relaxed_by_dft": {"cubic_cell_side_angstrom": 14.556, "positions_angstrom": {"Ge": [[10.862, 10.704, 4.553], [1.196, 3.248, 6.993], [2.227, 13.392, 5.997], [12.786, 3.438, 5.21], [1.842, 8.34, 9.541], [10.215, 4.41, 3.193], [11.233, 12.685, 13.577], [8.17, 9.047, 7.522], [3.867, 13.998, 2.997]], "S": [[9.12, 9.351, 4.166], [0.756, 12.331, 4.644], [11.291, 2.524, 3.823], [8.84, 5.059, 10.158], [1.855, 6.674, 11.048], [3.484, 10.959, 1.266], [5.626, 0.319, 1.908], [3.636, 11.74, 6.633], [0.772, 8.095, 1.804], [12.346, 2.387, 7.123], [2.42, 1.595, 7.911]], "Se": [[1.357, 11.446, 0.981], [7.973, 0.853, 4.714], [4.604, 1.636, 13.086], [9.335, 3.794, 8.392], [9.761, 13.766, 9.209], [7.249, 6.855, 7.786], [11.998, 6.123, 9.866], [10.408, 12.953, 3.95], [0.15, 2.191, 13.604], [7.265, 11.385, 14.52], [1.877, 0.346, 2.041], [5.741, 3.129, 7.896], [11.38, 10.749, 6.905], [1.09, 4.328, 13.455], [5.476, 7.428, 11.082], [9.671, 11.44, 12.196], [0.402, 9.622, 6.609], [12.679, 9.827, 3.298], [2.295, 8.448, 5.944], [10.536, 8.619, 7.447], [2.744, 5.033, 2.132], [3.683, 4.831, 4.997], [8.385, 12.828, 7.491], [3.187, 4.355, 14.479], [12.964, 11.216, 14.303], [4.094, 12.595, 13.052], [5.252, 4.281, 9.92], [6.716, 2.61, 12.667], [4.991, 6.748, 4.793], [14.314, 8.217, 8.392], [2.743, 5.028, 7.282], [0.529, 2.956, 4.74], [13.955, 13.964, 4.06], [4.783, 7.864, 13.275], [7.561, 10.179, 5.476], [9.898, 13.598, 0.748], [7.75, 2.09, 8.556], [5.988, 6.418, 0.075], [9.639, 4.078, 11.886], [3.336, 3.491, 10.945], [12.059, 4.649, 11.548], [5.925, 11.194, 12.597], [2.176, 10.002, 11.22], [11.304, 2.903, 0.271], [1.641, 11.822, 9.815], [6.309, 13.968, 7.525], [8.544, 14.379, 13.497], [4.581, 12.657, 8.41], [14.169, 13.509, 11.747], [1.409, 13.628, 0.097], [4.232, 14.413, 11.591], [10.704, 11.836, 10.12], [13.534, 6.787, 13.483], [7.945, 4.026, 2.619], [7.834, 7.776, 0.728], [6.711, 9.679, 1.485], [7.621, 8.411, 10.87], [0.527, 8.403, 14.157], [1.532, 4.775, 9.993], [8.016, 1.94, 14.479], [1.056, 14.422, 7.807], [6.882, 2.805, 4.395], [3.595, 8.555, 7.938], [13.418, 2.176, 1.01], [2.837, 7.394, 2.046], [12.11, 14.471, 12.252], [13.779, 3.513, 8.375], [7.424, 10.274, 9.423], [11.371, 8.317, 10.914], [3.597, 0.564, 5.065], [10.415, 6.063, 4.878], [12.743, 5.797, 5.114], [7.16, 6.212, 5.531], [7.255, 13.869, 2.913], [12.03, 13.829, 5.429], [13.875, 11.973, 9.893], [11.729, 9.74, 1.137], [11.108, 5.093, 1.09], [4.07, 11.631, 3.318], [11.367, 7.715, 13.129]]}}, "run_times": ["melt and quench on a learned NEP in LAMMPS, and an anneal on PET-MAD-S 1.6, 6 runs (100 atoms): 1,075 to 1,105 s each on 4 vCPUs (AMD EPYC).", "r²SCAN+rVV10 relaxation in VASP, 6 runs (100 atoms): 767 to 5,186 s each on 16 vCPUs (AMD EPYC).", "r²SCAN response to a field in VASP, 4 runs (100 atoms): 1,126 to 3,431 s each on 16 vCPUs (AMD EPYC, Intel Xeon).", "r²SCAN+rVV10 force constants in VASP, 4 runs (100 atoms): 604 to 859 s each on 16 vCPUs (AMD EPYC, Intel Xeon).", "r²SCAN+rVV10 elastic constants in VASP, 6 runs (100 atoms): 1,054 to 2,179 s each on 16 vCPUs (AMD EPYC).", "HSE06 levels in VASP, 4 runs (100 atoms): 196 to 338 s each on 16 vCPUs (AMD EPYC, Intel Xeon).", "r²SCAN optical spectrum in VASP, 4 runs (100 atoms): 579 to 848 s each on 16 vCPUs (AMD EPYC)."]}